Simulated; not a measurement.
{"formula": "Tc", "space_group": "P6_3/mmc", "property": "formation and cohesive energy", "units": {"cohesive energy": "eV per atom"}, "notes": ["The measured volume is a single paper's, mostly at room temperature, and other papers' can differ from it by 1 or 2%.", "These energies are for 0 K, without zero-point motion, and without spin–orbit coupling unless their method names it.", "The starting structure is a measured one from the Crystallography Open Database, with 2 atoms in the primitive cell.", "A method without structure_from relaxed the crystal itself. Its time sums all of its runs on this crystal, with any search of magnetic orders. A method with structure_from starts from that ground state, whose runs its time leaves out, and so does one with relaxed_again_from, which then relaxes the crystal by its own method. Runs on elements and free atoms, which many crystals share, are mostly left out too. Machines differ, so like runs' times can differ severalfold. K-points are counted before symmetry."], "calculated": {"meta-GGAs": [{"method": "r²SCAN", "program": "our DFT code", "values": {"cohesive energy": 6.26}, "volume_above_measured_percent": -0.7, "vCPU_hours": 0.046, "longest_run": "Our DFT code, r²SCAN relaxation (2 atoms, 8,640 k-points, 5 steps): 16 s on 4 vCPUs (AMD EPYC)"}, {"method": "r²SCAN", "program": "VASP 6.6.1", "values": {"cohesive energy": 6.25}, "volume_above_measured_percent": -0.6}, {"method": "r²SCAN+rVV10", "program": "our DFT code", "values": {"cohesive energy": 6.65}, "volume_above_measured_percent": -1.4, "vCPU_hours": 0.083, "longest_run": "Our DFT code, r²SCAN+rVV10 relaxation (2 atoms, 3,888 k-points, 6 steps): 38 s on 4 vCPUs (Intel Xeon)"}]}}